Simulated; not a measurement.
{"material": "amorphous Sc₀.₇Si₀.₃O₁.₄₁N₀.₁₆ on Ge", "family": "amorphous insulators on silicon, germanium and other cubic channels", "design": {"channel": "Ge", "host": "Sc", "guest": "Si", "share": 0.3, "nitrogen": 0.1}, "what": "one cell of amorphous Sc₀.₇Si₀.₃O₁.₄₁N₀.₁₆", "formula": "Sc31N7O62Si13", "method": "Quenched from the melt with the learned potential PET-MAD, which also gave the vibrations, and relaxed with its cell in r²SCAN (our DFT code). The gap with vibrations is from one snapshot, so its difference from the gap at rest is noisy. A gap is at Γ. It passes over one filled level for every 20 anions, and up to as many empty ones that are spread over fewer than ten atoms. The number of empty levels that are passed over is 1 in r²SCAN, 0 in HSE06, and in dielectric-dependent PBE0 0 at rest and 0 in the snapshot. So those four gaps may not all end on the same level. With no empty level passed over in each, and the same filled ones, the gaps would be 3.93, 5.07, 5.97 and 5.96 eV. Our DFT code is version 0.2.0, and VASP is version 6.6.1, in our patched build r10. PET-MAD gives forces in two ways, as the gradient of its energy and by a quicker direct prediction, which needn't agree with it. This cell was quenched with the gradient, and the glasses in the method's own check against measurements with the direct forces. The optical permittivity is from r²SCAN in VASP.", "check_against_measurements": {"summary": "This method failed its check, against internal photoemission from one group on 12 channels and photoemission from seven groups on silicon. Between channels, a change in the insulator's conduction edge over the channel's valence edge was 0.68 eV off (root mean square), where 0.5 was allowed and predicting no change gives 0.70. A change of insulator was 0.69 eV off for electrons, against 0.64, and 0.87 for holes, against 0.92. Without silica, both were about twice as far off as predicting no change. Against internal photoemission, the conduction edges of insulators other than silica lay 0.5 eV too low on silicon, on average, and 0.5 eV too high on germanium. Barriers for holes were 0.7 eV too high on average, and Al₂O₃'s and HfO₂'s on silicon 0.9 to 2.3 eV too high. Nine of the alloy channels weren't compared, SiGe among them. The channel's gap, which the barrier for electrons subtracts, is unchecked, as are the density, the permittivity and the bonds.", "properties": {}}, "caveats": ["By our own rule, a cell is partly crystallised if its cations' strongest Bragg peak is over half a perfect crystal's. Glassy ones have 0.15 to 0.4 of it, and some lie between.", "The hybrid's gaps of these glasses can miss those of real films by about 2 eV either way. Silica's is 9.9 eV against a measured 8.9 (Afanas'ev and Stesmans, 2000)."], "quench_ps": 14.1, "partly_crystallised": false, "density_g_cm3": 3.342, "optical_permittivity_zz": 3.785, "gap_ev": {"r2scan": 4.005, "hse06": 5.074, "dielectric_dependent_pbe0": 5.974, "dielectric_dependent_pbe0_with_vibrations": 5.96}, "cations": {"Sc": {"anions_around": 5.774, "median_bond_angstrom": 2.12}, "Si": {"anions_around": 4.0, "median_bond_angstrom": 1.637}}, "largest_force_left_ev_angstrom": 0.012, "structure_from_learned_potential": {"lattice_angstrom": [[11.248, 0.0, 0.0], [0.0, 11.248, 0.0], [0.0, 0.0, 11.248]], "sites_fractional": [["O", 0.849, 0.944, 0.9773], ["O", 0.4543, 0.9525, 0.3249], ["O", 0.9566, 0.9572, 0.6923], ["Sc", 0.987, 0.1365, 0.3656], ["O", 0.1613, 0.2702, 0.0803], ["Si", 0.0994, 0.8362, 0.2774], ["Sc", 0.4727, 0.1625, 0.8904], ["O", 0.4726, 0.8209, 0.5245], ["Si", 0.3127, 0.9746, 0.3286], ["Si", 0.085, 0.5131, 0.7193], ["O", 0.3899, 0.7785, 0.803], ["O", 0.7347, 0.3456, 0.7091], ["N", 0.7172, 0.4791, 0.921], ["O", 0.6609, 0.9386, 0.434], ["O", 0.4507, 0.515, 0.6971], ["Si", 0.3492, 0.5893, 0.1074], ["Sc", 0.3347, 0.3507, 0.7278], ["Si", 0.6303, 0.1783, 0.136], ["O", 0.5965, 0.2413, 0.5017], ["Sc", 0.9903, 0.9282, 0.8768], ["O", 0.2416, 0.4984, 0.0578], ["Sc", 0.0462, 0.263, 0.8996], ["Sc", 0.1237, 0.6391, 0.4768], ["Sc", 0.674, 0.9902, 0.9652], ["O", 0.9079, 0.2083, 0.8099], ["O", 0.9705, 0.4634, 0.7964], ["O", 0.7297, 0.0775, 0.1218], ["O", 0.8319, 0.6844, 0.3673], ["Sc", 0.6394, 0.1923, 0.6702], ["O", 0.5109, 0.0603, 0.6527], ["N", 0.3157, 0.1673, 0.7921], ["O", 0.0354, 0.9054, 0.3896], ["Sc", 0.8956, 0.6386, 0.2], ["O", 0.9743, 0.3138, 0.5794], ["N", 0.2357, 0.9627, 0.7071], ["O", 0.1787, 0.4227, 0.6614], ["Si", 0.6612, 0.7706, 0.1733], ["O", 0.088, 0.2808, 0.3387], ["Sc", 0.6379, 0.482, 0.0856], ["N", 0.8377, 0.2474, 0.329], ["O", 0.2659, 0.6859, 0.5712], ["Sc", 0.1271, 0.9566, 0.5535], ["N", 0.0996, 0.0787, 0.9077], ["O", 0.1314, 0.8197, 0.8938], ["O", 0.3043, 0.7144, 0.0499], ["Sc", 0.862, 0.4393, 0.6179], ["Sc", 0.5282, 0.3435, 0.3828], ["Sc", 0.6106, 0.4612, 0.7703], ["Sc", 0.3448, 0.104, 0.6163], ["N", 0.7095, 0.6303, 0.1651], ["O", 0.7772, 0.1153, 0.5763], ["O", 0.1521, 0.6108, 0.8023], ["Sc", 0.1451, 0.3206, 0.5042], ["O", 0.0678, 0.1185, 0.5317], ["Sc", 0.8242, 0.859, 0.3977], ["Sc", 0.3905, 0.2107, 0.1826], ["O", 0.6639, 0.4273, 0.2855], ["O", 0.0638, 0.7854, 0.6022], ["O", 0.5131, 0.304, 0.7817], ["Si", 0.3326, 0.4811, 0.3433], ["O", 0.3818, 0.2967, 0.0205], ["O", 0.7866, 0.8421, 0.206], ["O", 0.3017, 0.9946, 0.9657], ["O", 0.5847, 0.8379, 0.0705], ["Sc", 0.1332, 0.6673, 0.9746], ["Sc", 0.8813, 0.9892, 0.1534], ["O", 0.6442, 0.7906, 0.7284], ["O", 0.2094, 0.4888, 0.4205], ["O", 0.2427, 0.8525, 0.2949], ["O", 0.6691, 0.1432, 0.8654], ["O", 0.5201, 0.9622, 0.8752], ["Si", 0.7125, 0.7042, 0.6401], ["O", 0.0605, 0.8955, 0.1499], ["Sc", 0.7766, 0.294, 0.9101], ["O", 0.9264, 0.3144, 0.0166], ["Si", 0.2533, 0.3594, 0.0093], ["O", 0.007, 0.1199, 0.1769], ["O", 0.5172, 0.118, 0.0668], ["Si", 0.2349, 0.048, 0.8383], ["O", 0.3305, 0.5926, 0.2499], ["O", 0.9664, 0.6322, 0.0274], ["O", 0.2037, 0.3674, 0.8759], ["Si", 0.8039, 0.3898, 0.3317], ["Sc", 0.6791, 0.6001, 0.3653], ["O", 0.2807, 0.071, 0.2244], ["O", 0.7628, 0.5864, 0.7069], ["Sc", 0.414, 0.8493, 0.9675], ["O", 0.8496, 0.0208, 0.335], ["Sc", 0.502, 0.8906, 0.7091], ["O", 0.3125, 0.2696, 0.5642], ["O", 0.0665, 0.6967, 0.293], ["O", 0.6706, 0.2991, 0.0726], ["O", 0.5839, 0.7636, 0.3075], ["O", 0.915, 0.7556, 0.7974], ["Sc", 0.7115, 0.1275, 0.4085], ["Sc", 0.2259, 0.7729, 0.7351], ["Sc", 0.9978, 0.3077, 0.1821], ["Sc", 0.9294, 0.1513, 0.6483], ["O", 0.0151, 0.5616, 0.5979], ["Sc", 0.4371, 0.63, 0.5687], ["O", 0.2755, 0.015, 0.4606], ["N", 0.3699, 0.3475, 0.2894], ["Si", 0.5394, 0.8678, 0.406], ["O", 0.4755, 0.5456, 0.0639], ["O", 0.8982, 0.4607, 0.242], ["O", 0.4529, 0.5151, 0.4279], ["Si", 0.9387, 0.8134, 0.6697], ["Sc", 0.858, 0.5864, 0.8804], ["O", 0.8252, 0.7856, 0.5819], ["O", 0.7899, 0.4642, 0.4565], ["Sc", 0.1528, 0.059, 0.0854], ["O", 0.6296, 0.6525, 0.5342], ["O", 0.5721, 0.195, 0.2685]]}, "structure_after_r2scan": {"lattice_angstrom": [[11.092, -0.033, 0.189], [-0.033, 11.48, 0.017], [0.189, 0.017, 11.118]], "sites_fractional": [["O", 0.8415, 0.9667, 0.9969], ["O", 0.4676, 0.9514, 0.3176], ["O", 0.9264, 0.9533, 0.7224], ["Sc", 0.9808, 0.1663, 0.3891], ["O", 0.1681, 0.2753, 0.0799], ["Si", 0.1152, 0.8251, 0.2475], ["Sc", 0.4687, 0.1565, 0.886], ["O", 0.4723, 0.8239, 0.5263], ["Si", 0.3244, 0.9761, 0.3135], ["Si", 0.0922, 0.5119, 0.7199], ["O", 0.3855, 0.7901, 0.8025], ["O", 0.7373, 0.3416, 0.7062], ["N", 0.7173, 0.4683, 0.9206], ["O", 0.6675, 0.9338, 0.4362], ["O", 0.4518, 0.5128, 0.6983], ["Si", 0.3589, 0.5913, 0.0958], ["Sc", 0.3407, 0.3524, 0.7226], ["Si", 0.6173, 0.183, 0.1493], ["O", 0.5944, 0.2298, 0.5002], ["Sc", 0.9835, 0.9296, 0.8973], ["O", 0.2458, 0.5008, 0.0593], ["Sc", 0.051, 0.265, 0.8894], ["Sc", 0.1127, 0.6629, 0.4908], ["Sc", 0.6636, 0.9996, 0.9873], ["O", 0.9129, 0.2153, 0.8004], ["O", 0.9762, 0.4481, 0.7898], ["O", 0.7103, 0.0778, 0.1684], ["O", 0.8481, 0.6759, 0.3632], ["Sc", 0.6424, 0.1916, 0.6719], ["O", 0.5082, 0.0621, 0.6625], ["N", 0.3061, 0.1725, 0.782], ["O", 0.0629, 0.8216, 0.3894], ["Sc", 0.899, 0.6273, 0.1882], ["O", 0.9906, 0.2908, 0.555], ["N", 0.2301, 0.9651, 0.705], ["O", 0.1888, 0.4281, 0.6513], ["Si", 0.6662, 0.7716, 0.1755], ["O", 0.0917, 0.2928, 0.3323], ["Sc", 0.6417, 0.4778, 0.0902], ["N", 0.8247, 0.2454, 0.3291], ["O", 0.2602, 0.7003, 0.5779], ["Sc", 0.1438, 0.9354, 0.5435], ["N", 0.0938, 0.08, 0.9107], ["O", 0.1215, 0.8159, 0.91], ["O", 0.315, 0.7113, 0.0359], ["Sc", 0.8762, 0.4187, 0.6134], ["Sc", 0.4971, 0.3396, 0.4088], ["Sc", 0.6122, 0.4561, 0.7707], ["Sc", 0.347, 0.1067, 0.6094], ["N", 0.7111, 0.6321, 0.1622], ["O", 0.7822, 0.1174, 0.5743], ["O", 0.1476, 0.6105, 0.8065], ["Sc", 0.1698, 0.3485, 0.4797], ["O", 0.055, 0.0736, 0.5253], ["Sc", 0.8323, 0.8484, 0.398], ["Sc", 0.3725, 0.2346, 0.1849], ["O", 0.6487, 0.4271, 0.2995], ["O", 0.0544, 0.7911, 0.6275], ["O", 0.512, 0.3, 0.7763], ["Si", 0.3299, 0.5048, 0.3405], ["O", 0.3874, 0.3053, 0.015], ["O", 0.79, 0.8445, 0.2126], ["O", 0.3061, 0.005, 0.9559], ["O", 0.5877, 0.8412, 0.0775], ["Sc", 0.1277, 0.6645, 0.9938], ["Sc", 0.8786, 0.0052, 0.1731], ["O", 0.6307, 0.7688, 0.7302], ["O", 0.198, 0.5218, 0.4101], ["O", 0.2582, 0.8586, 0.2642], ["O", 0.6671, 0.1459, 0.8672], ["O", 0.5302, 0.9587, 0.8777], ["Si", 0.7102, 0.6914, 0.6407], ["O", 0.0603, 0.9243, 0.1595], ["Sc", 0.7773, 0.2904, 0.9098], ["O", 0.93, 0.3104, 0.0109], ["Si", 0.2576, 0.3672, 0.0047], ["O", 0.0034, 0.1355, 0.1832], ["O", 0.5175, 0.1201, 0.0642], ["Si", 0.2292, 0.0517, 0.8339], ["O", 0.3485, 0.6066, 0.2406], ["O", 0.9607, 0.6029, 0.0153], ["O", 0.2094, 0.3758, 0.8712], ["Si", 0.7892, 0.3845, 0.3345], ["Sc", 0.6855, 0.5968, 0.3653], ["O", 0.2884, 0.0789, 0.2202], ["O", 0.763, 0.5742, 0.7008], ["Sc", 0.4116, 0.8557, 0.9683], ["O", 0.8792, 0.0116, 0.3577], ["Sc", 0.5074, 0.8905, 0.7099], ["O", 0.3356, 0.2772, 0.546], ["O", 0.0844, 0.701, 0.1872], ["O", 0.6753, 0.295, 0.0827], ["O", 0.5892, 0.7599, 0.313], ["O", 0.8953, 0.7499, 0.8147], ["Sc", 0.7095, 0.1182, 0.4096], ["Sc", 0.2161, 0.7773, 0.7493], ["Sc", 0.9915, 0.3104, 0.1777], ["Sc", 0.9345, 0.1274, 0.6537], ["O", 0.0168, 0.5589, 0.6015], ["Sc", 0.4348, 0.637, 0.5781], ["O", 0.2845, 0.0105, 0.4498], ["N", 0.347, 0.3656, 0.2992], ["Si", 0.5441, 0.8665, 0.4054], ["O", 0.4832, 0.5398, 0.0487], ["O", 0.8815, 0.4539, 0.2347], ["O", 0.4403, 0.5242, 0.4365], ["Si", 0.922, 0.8152, 0.69], ["Sc", 0.8592, 0.5746, 0.8725], ["O", 0.823, 0.7798, 0.5882], ["O", 0.7938, 0.4587, 0.4597], ["Sc", 0.1498, 0.0745, 0.0904], ["O", 0.6287, 0.6491, 0.5312], ["O", 0.5363, 0.2127, 0.2706]]}, "run_times": ["r²SCAN and HSE06 on the channel's crystal in our DFT code (8 atoms): 44 s on 16 vCPUs (Intel Xeon).", "melt and quench of the insulator on the channel with PET-MAD, 10 runs (242 atoms): 646 to 1,311 s each on 16 vCPUs (AMD EPYC, Intel Xeon).", "r²SCAN relaxation of the stack in our DFT code, 10 runs (242 atoms): 276 to 660 s each on 16 vCPUs (Intel Xeon).", "melt, quench and vibrations of the glass with PET-MAD, on its energy's gradient, 6 runs (113 atoms): 3,252 to 3,648 s each on 4 vCPUs (AMD EPYC).", "r²SCAN relaxation of the glass in our DFT code, 6 runs (113 atoms): 219 to 878 s each on 16 vCPUs (AMD EPYC, Intel Xeon).", "levels of the glass in our DFT code, once with HSE06 and twice with dielectric-dependent PBE0, 6 runs (113 atoms): 248 to 478 s each on 16 vCPUs (AMD EPYC, Intel Xeon)."]}